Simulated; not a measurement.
{"property": "XPS core-level shifts at a defect", "host": "4H-SiC", "formula": "SiC", "space_group": "P6_3mc", "defect": "C on a site of Si next to Ge on a site of Si", "symbol": "C_Si–Ge_Si(0)", "charge": 0, "series": ["Core-level shifts of Ge in 4H-SiC", "Core-level shifts of the host's atoms around a guest on a site of Si next to C on a site of Si in 4H-SiC"], "method": "Every value is calculated by DFT, and not measured, in the plane-wave PAW program VASP 6.6.1. The cell has 160 sites, on a lattice from r²SCAN in our DFT code, with one mean-value k-point, a cutoff of 410 eV, a finer grid for the density than usual and the PAW files C, Ge_d_GW and Si_GW. The start is the lowest state of this charge in an earlier search of many sites, shapes and spins, in r²SCAN and HSE06. Its relaxation is in the meta-GGA r²SCAN, as a closed shell. That state's bonds, charges and core levels are used to choose at most three atoms, within 5.5 Å of the defect. On that structure, r²SCAN, the screened hybrid HSE06 and the GGA PBEsol give each one's binding energy as the difference of two total energies (ΔSCF), without and with a whole core hole. Its electron leaves the cell, the valence electrons relax, and the atoms and the other core electrons are held. The hole has no spin, and there is no spin–orbit coupling. Such an energy holds a constant of the PAW file, so only its shift is given, from a reference in the same supercell. Our own code aligns each cell with the perfect one by its far atoms' core levels, and takes out the potential of a charged defect's images, as Kumagai and Oba's point charges (Phys. Rev. B 89, 195205) in the crystal's calculated static permittivity. Bader charges are from critic2, with the smooth valence density summed in the whole density's basins, so they can differ from all-electron ones. The warm-ups start from neutral atoms' density, which in a charged cell draws a harmless warning from VASP's mixer (BRMIX).", "definitions": "A positive shift is to a higher binding energy. It's that between two peaks of one sample, with one Fermi level, in the limit of few defects. A defect that moves the Fermi level also moves all the peaks together, which isn't counted. A charged defect's own potential is counted, with no screening by free carriers or by a nearby defect of the other sign. The initial-state part is from the Kohn–Sham core level in the ground state, and the screening part is the rest, which is negative where the electrons screen the hole better than at the reference. The final state is the one that an SCF with a closed shell reached, and there are no satellites, widths or intensities. Few atoms lie beside a dilute defect, so a shift doesn't show that its peak could be seen. A small v is a vacancy.", "lab_check": "This method missed its lab check, whose mark was a mean miss of 25%. On 36 shifts of a host's atom with one or two known bonds changed, r²SCAN's mean miss was 0.63 eV, or 56% of the measured shifts' mean size (59% in HSE06 and 52% in PBEsol). Of the 34 that were measured at 0.3 eV or more, it gave 33 the right sign and 1 almost no shift, but it gave the smaller shift of Si–H in silicon the wrong sign. All are lines of O, C, Si, Ge or As, so no metal's line was checked, and none was measured at a lone defect in a bulk crystal. They are of the same bond at a surface, at an interface or in a film, where its strain, screening and charge differ. Our shift was too large in 13 of the 14 where our defect was charged (mostly O–H), and too small in 15 of the 22 where it was neutral. On 6 shifts between two forms of a guest, mostly in heavily doped or implanted samples, r²SCAN's mean miss was 2.55 eV (89%), with every sign right. Most of that miss is from two shifts in SiO₂ between forms of opposite charge, which it made about 2.5 times too large.", "known_error": "In our tests in r²SCAN, a cell about twice as large moved 35 shifts at 16 charged defects by a mean 0.02 eV (1.5% of their mean size) and at most 0.08, and 12 shifts at 6 neutral ones by a mean 0.04 eV (6%) and at most 0.15, at a deep defect in silicon. A cutoff of 600 eV with harder PAW files for the light elements moved 20 shifts by a mean 0.01 eV (0.7%). Like atoms' core levels in the perfect cells differ by up to 0.04 eV, and mostly by under 0.01, so a shift of under 0.1 eV means little. Searching 61 defects again, with three times the random moves, found a lower state at 7 of their 183 stable charges (4%).", "lines": [{"line": "Ge 2p", "atom": "Ge1", "which": "the defect's own Ge", "neighbours_in_r²SCAN": "4 C at 1.94 to 2.00 Å", "Bader_charge_in_r²SCAN_e": 1.46, "against": "the line of Ge_Si(0) in the same crystal", "shift_eV": {"r²SCAN": -0.04, "HSE06": -0.03, "PBEsol": -0.03}, "agreement_between_methods": "The three methods agree that it's within 0.1 eV of zero. They span 0.01 eV.", "parts_in_r²SCAN_eV": {"initial_state": -0.02, "screening": -0.02}, "alignment_and_images_included_in_r²SCAN_eV": -0.07, "reference_sites_in_r²SCAN": [{"neighbours": "4 C at 1.96 Å", "Bader_charge_e": 1.49}]}, {"line": "C 1s", "atom": "C2", "which": "part of the defect itself, on no site of C's own or sharing one", "neighbours_in_r²SCAN": "4 C at 1.65 to 1.68 Å", "Bader_charge_in_r²SCAN_e": 0.1, "against": "the mean line of C's sites in the perfect crystal", "shift_eV": {"r²SCAN": 3.41, "HSE06": 3.47, "PBEsol": 3.26}, "agreement_between_methods": "The three methods agree on the sign. They span 0.21 eV, or 6% of their mean size.", "parts_in_r²SCAN_eV": {"initial_state": 3.59, "screening": -0.18}, "alignment_and_images_included_in_r²SCAN_eV": -0.09, "reference_sites_in_r²SCAN": [{"share": 0.5, "neighbours": "4 Si at 1.88 to 1.90 Å", "Bader_charge_e": -2.77, "shift_from_the_mean_eV": -0.03}, {"share": 0.5, "neighbours": "4 Si at 1.89 Å", "Bader_charge_e": -2.77, "shift_from_the_mean_eV": 0.03}]}], "structure_in_r²SCAN": {"shape": "One Ge lies on a 4-fold site of Si, with 4 C at 1.94 to 2.00 Å. One C lies on a 4-fold site of Si, with 4 C at 1.65 to 1.68 Å. Those two atoms are 3.05 Å apart. The site of Si that holds Ge is of kind 2 of 2, which has 4 C at 1.89 to 1.90 Å in the perfect crystal. The site of Si that holds C is of kind 1 of 2, which has 4 C at 1.88 to 1.89 Å in the perfect crystal.", "largest_force_eV_per_Å": 0.02, "triplet_above_the_closed_shell_at_this_structure_and_k_point_eV": 3.0, "nearest_and_most_shifted_atoms": {"columns": "atom, x, y and z (Å from the defect's middle), Bader charge (e), and initial-state shift (eV; C 1s, Ge 2p and Si 2p) from its own site in the perfect crystal, or for one of the defect's own atoms from its reference", "rows": ["Ge1 -0.754 0.435 -1.249 +1.46 -0.02", "C2 0.754 -0.435 1.250 +0.10 +3.59", "C3 -0.610 0.353 0.745 -1.72 +0.97", "C4 0.757 -0.437 2.923 -2.04 +0.75", "C5 2.119 0.354 0.674 -2.03 +0.80", "C6 0.753 -2.015 0.673 -2.03 +0.82", "C7 0.807 -0.466 -1.968 -2.48 +0.00", "C8 -2.369 -0.466 -1.932 -2.47 +0.12", "C9 -0.783 2.285 -1.932 -2.47 +0.13", "Si10 2.277 -1.317 3.700 +2.74 -0.02", "Si11 0.753 1.325 3.702 +2.74 +0.00", "Si12 -0.770 -1.314 3.702 +2.74 +0.00", "Si13 3.778 -0.449 1.234 +2.75 +0.01", "Si14 2.270 0.429 -1.261 +2.74 -0.02", "Si15 0.762 -2.181 -1.260 +2.74 -0.03", "Si16 2.254 2.193 1.234 +2.75 +0.01", "C17 -2.305 3.094 0.605 -2.75 +0.13"]}, "references": {"Ge_Si(0)": "One Ge lies on a 4-fold site of Si, with 4 C at 1.96 Å. The site of Si that holds Ge is of kind 2 of 2, which has 4 C at 1.89 to 1.90 Å in the perfect crystal."}, "primitive_cell_Å": ["3.0779 0.0000 0.0000", "-1.5390 2.6655 0.0000", "0.0000 0.0000 10.0772"], "supercell_matrix": [[0, 4, 0], [2, -1, -1], [-5, -2, 0]], "nearest_image_Å": 12.3}, "run_times": ["r²SCAN relaxation in VASP, with core levels and a triplet's single point, 2 runs (160 atoms): 313 to 444 s each on 16 vCPUs (AMD EPYC).", "r²SCAN relaxation of the perfect cell in VASP, with core levels (160 atoms): 178 s on 16 vCPUs (AMD EPYC).", "r²SCAN single point in VASP, and its Bader charges in critic2, 3 runs (160 atoms): 321 to 429 s each on 16 vCPUs (AMD EPYC).", "r²SCAN single points without a core hole and with each, in VASP, from a semilocal warm-up, 3 runs (160 atoms): 279 to 649 s each on 16 vCPUs (AMD EPYC, Intel Xeon).", "HSE06 single point without a core hole, in VASP, from a semilocal warm-up, 3 runs (160 atoms): 427 to 764 s each on 16 vCPUs (AMD EPYC).", "HSE06 single point with a core hole, in VASP, from a semilocal warm-up, 5 runs (160 atoms): 405 to 735 s each on 16 vCPUs (AMD EPYC, Intel Xeon).", "PBEsol single points without a core hole and with each, in VASP, from a semilocal warm-up, 3 runs (160 atoms): 99 to 266 s each on 16 vCPUs (AMD EPYC, Intel Xeon).", "PBEsol single point without a core hole, in VASP, from a semilocal warm-up (160 atoms): 79 s on 16 vCPUs (AMD EPYC)."]}